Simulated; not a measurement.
{"series": "Core levels after adsorption of Ti(OiPr)4 on β-Si₃N₄(0001)", "what_changes": "how the surface is ended", "about": "These values are gathered from the members' own records, and the series may have further members that aren't given here. A pair of members is compared in the methods that have both. The methods disagree on it if two put it in opposite orders, each by more than any stated margin, and it's otherwise too close to tell if one is within that margin. Signs are counted likewise. A percentage is null where the mean size is within the margin. Agreement between methods doesn't show that they're right.", "quantities": [{"quantity": "Ti 2p3/2 binding energy from the clean face's vacuum level, in eV", "methods_and_checks": ["Plane-wave PAW DFT in VASP 6.6.1, as the difference of total energies with and without a core hole, corrected on a surface for the hole's periodic images. Each functional takes the same structure, which r²SCAN+rVV10 in our DFT code relaxed, mostly from a learned potential's proposal. Each element's binding energies are tied to one measured line, so the functionals' agreement on their size shows little, and it's their changes between members that test them. The runs have a frozen core, and on our test molecules r²SCAN's 2p shifts of Al, Si, P and S were on average 6 to 7% larger than all-electron PySCF's, by up to 0.6 eV, and some metals' were off by as large a share or more. A small shift whose initial- and final-state parts nearly cancel can be off by a larger one. A member with unlike atoms of an element gives the sort that its note names. Unless the quantity names an element, that atom can be of another element from one member to the next, as the one that binds comes first. Outside metals each face has its own zero, its vacuum level, so a change of binding energy between faces includes that of their potentials, and spectra wouldn't show it as it stands. Members can differ in their site and coverage, and their own records have the known errors."], "members": [{"member": "bare β-Si₃N₄(0001)", "note": "2p3/2 of Ti in Ti(OiPr)4, bonded to 4 O, and to N of the surface; its own record has a doubt; its sort is unchecked against measurements. Its energy was slow to settle, probably as electrons drifted into a level that the hole pulls down, so every functional's value may include some or all of that transfer.", "HSE06": 463.36, "PBEsol": 462.76}, {"member": "β-Si₃N₄(0001) with 6.0 NH₂ and 6.0 NH per nm²", "note": "2p3/2 of Ti in Ti(OiPr)4, bonded to 4 O, and to N of the surface; its own record has a doubt; its sort is unchecked against measurements. Its energy was slow to settle, probably as electrons drifted into a level that the hole pulls down, so every functional's value may include some or all of that transfer. Its values, but for PBEsol's, are from a second start, which stops sooner, with less transfer of electrons, and where a transfer is real the first may be the better.", "HSE06": 461.38, "PBEsol": 460.84}]}, {"quantity": "shift from free Ti(OiPr)4's Ti bonded to 4 O, in eV", "methods_and_checks": ["Plane-wave PAW DFT in VASP 6.6.1, as the difference of total energies with and without a core hole, corrected on a surface for the hole's periodic images. Each functional takes the same structure, which r²SCAN+rVV10 in our DFT code relaxed, mostly from a learned potential's proposal. Each element's binding energies are tied to one measured line, so the functionals' agreement on their size shows little, and it's their changes between members that test them. The runs have a frozen core, and on our test molecules r²SCAN's 2p shifts of Al, Si, P and S were on average 6 to 7% larger than all-electron PySCF's, by up to 0.6 eV, and some metals' were off by as large a share or more. A small shift whose initial- and final-state parts nearly cancel can be off by a larger one. A member with unlike atoms of an element gives the sort that its note names. Unless the quantity names an element, that atom can be of another element from one member to the next, as the one that binds comes first. Outside metals each face has its own zero, its vacuum level, so a change of binding energy between faces includes that of their potentials, and spectra wouldn't show it as it stands. Members can differ in their site and coverage, and their own records have the known errors."], "members": [{"member": "bare β-Si₃N₄(0001)", "note": "2p3/2 of Ti in Ti(OiPr)4, bonded to 4 O, and to N of the surface; counted from free Ti(OiPr)4's Ti bonded to 4 O; its own record has a doubt; its sort is unchecked against measurements. Its energy was slow to settle, probably as electrons drifted into a level that the hole pulls down, so every functional's value may include some or all of that transfer.", "HSE06": 0.88, "PBEsol": 0.79}, {"member": "β-Si₃N₄(0001) with 6.0 NH₂ and 6.0 NH per nm²", "note": "2p3/2 of Ti in Ti(OiPr)4, bonded to 4 O, and to N of the surface; counted from free Ti(OiPr)4's Ti bonded to 4 O; its own record has a doubt; its sort is unchecked against measurements. Its energy was slow to settle, probably as electrons drifted into a level that the hole pulls down, so every functional's value may include some or all of that transfer. Its values, but for PBEsol's, are from a second start, which stops sooner, with less transfer of electrons, and where a transfer is real the first may be the better.", "PBEsol": -1.13}]}, {"quantity": "O 1s binding energy from the clean face's vacuum level, in eV", "methods_and_checks": ["Plane-wave PAW DFT in VASP 6.6.1, as the difference of total energies with and without a core hole, corrected on a surface for the hole's periodic images. Each functional takes the same structure, which r²SCAN+rVV10 in our DFT code relaxed, mostly from a learned potential's proposal. Each element's binding energies are tied to one measured line, so the functionals' agreement on their size shows little, and it's their changes between members that test them. The runs have a frozen core, and on our test molecules r²SCAN's 2p shifts of Al, Si, P and S were on average 6 to 7% larger than all-electron PySCF's, by up to 0.6 eV, and some metals' were off by as large a share or more. A small shift whose initial- and final-state parts nearly cancel can be off by a larger one. A member with unlike atoms of an element gives the sort that its note names. Unless the quantity names an element, that atom can be of another element from one member to the next, as the one that binds comes first. Outside metals each face has its own zero, its vacuum level, so a change of binding energy between faces includes that of their potentials, and spectra wouldn't show it as it stands. Members can differ in their site and coverage, and their own records have the known errors."], "members": [{"member": "bare β-Si₃N₄(0001)", "note": "1s of O in Ti(OiPr)4, bonded to C and Ti, and to Si of the surface; its sort is unchecked against measurements", "r²SCAN": 538.36, "HSE06": 538.38, "PBEsol": 538.42}, {"member": "β-Si₃N₄(0001) with 6.0 NH₂ and 6.0 NH per nm²", "note": "1s of O in Ti(OiPr)4, bonded to C and Ti; its sort is unchecked against measurements", "r²SCAN": 534.85, "HSE06": 534.83, "PBEsol": 534.96}], "agreement": {"margin": 0.1, "all methods": {"on_each_member's_sign": {"agree": 2, "disagree": 0}, "on_each_pair's_order": {"agree": 1, "disagree": 0}}, "HSE06 against r²SCAN": {"on_each_member's_sign": {"agree": 2, "disagree": 0}, "on_each_pair's_order": {"agree": 1, "disagree": 0}, "mean_difference": 0.0, "mean_absolute_difference_as_percent_of_the_mean_size": 0.0, "mean_absolute_difference_in_changes_between_members_as_percent_of_their_mean_size": 1.1}, "PBEsol against r²SCAN": {"on_each_member's_sign": {"agree": 2, "disagree": 0}, "on_each_pair's_order": {"agree": 1, "disagree": 0}, "mean_difference": 0.085, "mean_absolute_difference_as_percent_of_the_mean_size": 0.0, "mean_absolute_difference_in_changes_between_members_as_percent_of_their_mean_size": 1.4}}}, {"quantity": "shift from free Ti(OiPr)4's O bonded to C and Ti, in eV", "methods_and_checks": ["Plane-wave PAW DFT in VASP 6.6.1, as the difference of total energies with and without a core hole, corrected on a surface for the hole's periodic images. Each functional takes the same structure, which r²SCAN+rVV10 in our DFT code relaxed, mostly from a learned potential's proposal. Each element's binding energies are tied to one measured line, so the functionals' agreement on their size shows little, and it's their changes between members that test them. The runs have a frozen core, and on our test molecules r²SCAN's 2p shifts of Al, Si, P and S were on average 6 to 7% larger than all-electron PySCF's, by up to 0.6 eV, and some metals' were off by as large a share or more. A small shift whose initial- and final-state parts nearly cancel can be off by a larger one. A member with unlike atoms of an element gives the sort that its note names. Unless the quantity names an element, that atom can be of another element from one member to the next, as the one that binds comes first. Outside metals each face has its own zero, its vacuum level, so a change of binding energy between faces includes that of their potentials, and spectra wouldn't show it as it stands. Members can differ in their site and coverage, and their own records have the known errors."], "members": [{"member": "bare β-Si₃N₄(0001)", "note": "1s of O in Ti(OiPr)4, bonded to C and Ti, and to Si of the surface; counted from free Ti(OiPr)4's O bonded to C and Ti; its sort is unchecked against measurements", "r²SCAN": 2.04, "HSE06": 2.05, "PBEsol": 1.99}, {"member": "β-Si₃N₄(0001) with 6.0 NH₂ and 6.0 NH per nm²", "note": "1s of O in Ti(OiPr)4, bonded to C and Ti; counted from free Ti(OiPr)4's O bonded to C and Ti; its sort is unchecked against measurements", "r²SCAN": -1.48, "HSE06": -1.5, "PBEsol": -1.48}], "agreement": {"margin": 0.1, "all methods": {"on_each_member's_sign": {"agree": 2, "disagree": 0}, "on_each_pair's_order": {"agree": 1, "disagree": 0}}, "HSE06 against r²SCAN": {"on_each_member's_sign": {"agree": 2, "disagree": 0}, "on_each_pair's_order": {"agree": 1, "disagree": 0}, "mean_difference": -0.005, "mean_absolute_difference_as_percent_of_the_mean_size": 0.9, "mean_absolute_difference_in_changes_between_members_as_percent_of_their_mean_size": 0.9}, "PBEsol against r²SCAN": {"on_each_member's_sign": {"agree": 2, "disagree": 0}, "on_each_pair's_order": {"agree": 1, "disagree": 0}, "mean_difference": -0.025, "mean_absolute_difference_as_percent_of_the_mean_size": 1.4, "mean_absolute_difference_in_changes_between_members_as_percent_of_their_mean_size": 1.4}}}, {"quantity": "C 1s binding energy from the clean face's vacuum level, in eV", "methods_and_checks": ["Plane-wave PAW DFT in VASP 6.6.1, as the difference of total energies with and without a core hole, corrected on a surface for the hole's periodic images. Each functional takes the same structure, which r²SCAN+rVV10 in our DFT code relaxed, mostly from a learned potential's proposal. Each element's binding energies are tied to one measured line, so the functionals' agreement on their size shows little, and it's their changes between members that test them. The runs have a frozen core, and on our test molecules r²SCAN's 2p shifts of Al, Si, P and S were on average 6 to 7% larger than all-electron PySCF's, by up to 0.6 eV, and some metals' were off by as large a share or more. A small shift whose initial- and final-state parts nearly cancel can be off by a larger one. A member with unlike atoms of an element gives the sort that its note names. Unless the quantity names an element, that atom can be of another element from one member to the next, as the one that binds comes first. Outside metals each face has its own zero, its vacuum level, so a change of binding energy between faces includes that of their potentials, and spectra wouldn't show it as it stands. Members can differ in their site and coverage, and their own records have the known errors."], "members": [{"member": "bare β-Si₃N₄(0001)", "note": "1s of C in Ti(OiPr)4, bonded to H, O and 2 C; its sort is unchecked against measurements", "r²SCAN": 292.42, "HSE06": 292.47, "PBEsol": 292.41}, {"member": "β-Si₃N₄(0001) with 6.0 NH₂ and 6.0 NH per nm²", "note": "1s of C in Ti(OiPr)4, bonded to H, O and 2 C; its sort is unchecked against measurements", "r²SCAN": 290.42, "HSE06": 290.46, "PBEsol": 290.44}], "agreement": {"margin": 0.1, "all methods": {"on_each_member's_sign": {"agree": 2, "disagree": 0}, "on_each_pair's_order": {"agree": 1, "disagree": 0}}, "HSE06 against r²SCAN": {"on_each_member's_sign": {"agree": 2, "disagree": 0}, "on_each_pair's_order": {"agree": 1, "disagree": 0}, "mean_difference": 0.045, "mean_absolute_difference_as_percent_of_the_mean_size": 0.0, "mean_absolute_difference_in_changes_between_members_as_percent_of_their_mean_size": 0.5}, "PBEsol against r²SCAN": {"on_each_member's_sign": {"agree": 2, "disagree": 0}, "on_each_pair's_order": {"agree": 1, "disagree": 0}, "mean_difference": 0.005, "mean_absolute_difference_as_percent_of_the_mean_size": 0.0, "mean_absolute_difference_in_changes_between_members_as_percent_of_their_mean_size": 1.5}}}, {"quantity": "shift from free Ti(OiPr)4's C bonded to H, O and 2 C, in eV", "methods_and_checks": ["Plane-wave PAW DFT in VASP 6.6.1, as the difference of total energies with and without a core hole, corrected on a surface for the hole's periodic images. Each functional takes the same structure, which r²SCAN+rVV10 in our DFT code relaxed, mostly from a learned potential's proposal. Each element's binding energies are tied to one measured line, so the functionals' agreement on their size shows little, and it's their changes between members that test them. The runs have a frozen core, and on our test molecules r²SCAN's 2p shifts of Al, Si, P and S were on average 6 to 7% larger than all-electron PySCF's, by up to 0.6 eV, and some metals' were off by as large a share or more. A small shift whose initial- and final-state parts nearly cancel can be off by a larger one. A member with unlike atoms of an element gives the sort that its note names. Unless the quantity names an element, that atom can be of another element from one member to the next, as the one that binds comes first. Outside metals each face has its own zero, its vacuum level, so a change of binding energy between faces includes that of their potentials, and spectra wouldn't show it as it stands. Members can differ in their site and coverage, and their own records have the known errors."], "members": [{"member": "bare β-Si₃N₄(0001)", "note": "1s of C in Ti(OiPr)4, bonded to H, O and 2 C; counted from free Ti(OiPr)4's C bonded to H, O and 2 C; its sort is unchecked against measurements", "r²SCAN": 0.67, "HSE06": 0.65, "PBEsol": 0.63}, {"member": "β-Si₃N₄(0001) with 6.0 NH₂ and 6.0 NH per nm²", "note": "1s of C in Ti(OiPr)4, bonded to H, O and 2 C; counted from free Ti(OiPr)4's C bonded to H, O and 2 C; its sort is unchecked against measurements", "r²SCAN": -1.33, "HSE06": -1.37, "PBEsol": -1.35}], "agreement": {"margin": 0.1, "all methods": {"on_each_member's_sign": {"agree": 2, "disagree": 0}, "on_each_pair's_order": {"agree": 1, "disagree": 0}}, "HSE06 against r²SCAN": {"on_each_member's_sign": {"agree": 2, "disagree": 0}, "on_each_pair's_order": {"agree": 1, "disagree": 0}, "mean_difference": -0.03, "mean_absolute_difference_as_percent_of_the_mean_size": 3.0, "mean_absolute_difference_in_changes_between_members_as_percent_of_their_mean_size": 1.0}, "PBEsol against r²SCAN": {"on_each_member's_sign": {"agree": 2, "disagree": 0}, "on_each_pair's_order": {"agree": 1, "disagree": 0}, "mean_difference": -0.03, "mean_absolute_difference_as_percent_of_the_mean_size": 3.0, "mean_absolute_difference_in_changes_between_members_as_percent_of_their_mean_size": 1.0}}}, {"quantity": "shift from free Ti(OiPr)4's C bonded to 3 H and C, in eV", "methods_and_checks": ["Plane-wave PAW DFT in VASP 6.6.1, as the difference of total energies with and without a core hole, corrected on a surface for the hole's periodic images. Each functional takes the same structure, which r²SCAN+rVV10 in our DFT code relaxed, mostly from a learned potential's proposal. Each element's binding energies are tied to one measured line, so the functionals' agreement on their size shows little, and it's their changes between members that test them. The runs have a frozen core, and on our test molecules r²SCAN's 2p shifts of Al, Si, P and S were on average 6 to 7% larger than all-electron PySCF's, by up to 0.6 eV, and some metals' were off by as large a share or more. A small shift whose initial- and final-state parts nearly cancel can be off by a larger one. A member with unlike atoms of an element gives the sort that its note names. Unless the quantity names an element, that atom can be of another element from one member to the next, as the one that binds comes first. Outside metals each face has its own zero, its vacuum level, so a change of binding energy between faces includes that of their potentials, and spectra wouldn't show it as it stands. Members can differ in their site and coverage, and their own records have the known errors."], "members": [{"member": "bare β-Si₃N₄(0001)", "note": "1s of C in Ti(OiPr)4, bonded to 3 H and C; the mean of 7 at 0.37 and 1 at 0.60 in r²SCAN; counted from free Ti(OiPr)4's C bonded to 3 H and C; its sort is unchecked against measurements", "r²SCAN": 0.4, "HSE06": 0.39, "PBEsol": 0.35}, {"member": "β-Si₃N₄(0001) with 6.0 NH₂ and 6.0 NH per nm²", "note": "1s of C in Ti(OiPr)4, bonded to 3 H and C; counted from free Ti(OiPr)4's C bonded to 3 H and C; its sort is unchecked against measurements", "r²SCAN": -1.13, "HSE06": -1.15, "PBEsol": -1.12}], "agreement": {"margin": 0.1, "all methods": {"on_each_member's_sign": {"agree": 2, "disagree": 0}, "on_each_pair's_order": {"agree": 1, "disagree": 0}}, "HSE06 against r²SCAN": {"on_each_member's_sign": {"agree": 2, "disagree": 0}, "on_each_pair's_order": {"agree": 1, "disagree": 0}, "mean_difference": -0.015, "mean_absolute_difference_as_percent_of_the_mean_size": 2.0, "mean_absolute_difference_in_changes_between_members_as_percent_of_their_mean_size": 0.7}, "PBEsol against r²SCAN": {"on_each_member's_sign": {"agree": 2, "disagree": 0}, "on_each_pair's_order": {"agree": 1, "disagree": 0}, "mean_difference": -0.02, "mean_absolute_difference_as_percent_of_the_mean_size": 3.9, "mean_absolute_difference_in_changes_between_members_as_percent_of_their_mean_size": 3.9}}}, {"quantity": "shift from the substrate's own line, of a surface atom that the species has changed, in eV", "methods_and_checks": ["Plane-wave PAW DFT in VASP 6.6.1, as the difference of total energies with and without a core hole, corrected on a surface for the hole's periodic images. Each functional takes the same structure, which r²SCAN+rVV10 in our DFT code relaxed, mostly from a learned potential's proposal. Each element's binding energies are tied to one measured line, so the functionals' agreement on their size shows little, and it's their changes between members that test them. The runs have a frozen core, and on our test molecules r²SCAN's 2p shifts of Al, Si, P and S were on average 6 to 7% larger than all-electron PySCF's, by up to 0.6 eV, and some metals' were off by as large a share or more. A small shift whose initial- and final-state parts nearly cancel can be off by a larger one. A member with unlike atoms of an element gives the sort that its note names. Unless the quantity names an element, that atom can be of another element from one member to the next, as the one that binds comes first. Outside metals each face has its own zero, its vacuum level, so a change of binding energy between faces includes that of their potentials, and spectra wouldn't show it as it stands. Members can differ in their site and coverage, and their own records have the known errors."], "members": [{"member": "bare β-Si₃N₄(0001)", "note": "2p3/2 of surface Si bonded to 3 N, and to O of the species; the mean of 1 at 0.27 and 1 at 0.84 in r²SCAN; its sort is unchecked against measurements", "r²SCAN": 0.55, "HSE06": 0.6, "PBEsol": 0.52}, {"member": "β-Si₃N₄(0001) with 6.0 NH₂ and 6.0 NH per nm²", "note": "1s of surface N bonded to 2 H and Si, and to Ti of the species; its sort is unchecked against measurements", "r²SCAN": 1.84, "HSE06": 1.88, "PBEsol": 1.67}], "agreement": {"margin": 0.1, "all methods": {"on_each_member's_sign": {"agree": 2, "disagree": 0}, "on_each_pair's_order": {"agree": 1, "disagree": 0}}, "HSE06 against r²SCAN": {"on_each_member's_sign": {"agree": 2, "disagree": 0}, "on_each_pair's_order": {"agree": 1, "disagree": 0}, "mean_difference": 0.045, "mean_absolute_difference_as_percent_of_the_mean_size": 3.8, "mean_absolute_difference_in_changes_between_members_as_percent_of_their_mean_size": 0.8}, "PBEsol against r²SCAN": {"on_each_member's_sign": {"agree": 2, "disagree": 0}, "on_each_pair's_order": {"agree": 1, "disagree": 0}, "mean_difference": -0.1, "mean_absolute_difference_as_percent_of_the_mean_size": 8.4, "mean_absolute_difference_in_changes_between_members_as_percent_of_their_mean_size": 10.9}}}]}